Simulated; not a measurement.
{"formula": "Rb2U3RuO12", "space_group": "R-3m", "property": "relaxed structure and formation energy", "method": {"name": "r²SCAN", "program": "dft", "known_error": "On compounds of Pa to Cm in our tests, with or without rVV10, it missed over 50 measured formation enthalpies by 0.07 to 0.08 eV per atom and 147 volumes by 2.2% on average. Its competing phases and elements may have used any of our builds. Put on one zero, their energies agreed within 0.13 meV per atom in nine of ten, but about one magnetic run in fifty ended in another state."}, "notes": ["A learned potential took the relaxation's first steps, and DFT finished it. No distortion of lower symmetry was looked for, except any that an order of spins or orbitals brings, so the crystal may be unstable against one.", "The values with spin–orbit coupling rest on a further run, with no atom moved and the spins started along c. All the others leave it out. With Pa to Cm we haven't tested the coupling's effect on the formation energy against measurement, and it can differ much between functionals and between programs.", "The hull is built from a list of measured and predicted phases of these elements, in the same method. Most of those were relaxed by a learned potential and then loosely by DFT, which in a few left the potential's cell as it was.", "In our tests the cohesive energies of 22 transition metals missed by 0.4 eV per atom on average, and a compound carries its elements' errors in proportion.", "In our tests the cohesive energies of Th to Cm missed by up to 1 eV per atom.", "A label such as O1 counts that element's sites, in the structure's order.", "The formation energy is relative to bcc Rb, α-U, hcp Ru and O₂ molecules.", "Our list of phases has no other structure of this formula, so none was compared.", "Uranium has no stable isotope, so this crystal is radioactive.", "Its gap is called direct or indirect in the zone of the magnetic cell, which is twice as large as the crystal's primitive cell and folds its bands.", "The magnetic orders were compared without spin–orbit coupling, which is strong on Ru, and can change which is lowest.", "r²SCAN can choose the wrong magnetic order, or give one to a crystal that really has none."], "caution": "Some of these results are doubtful; see the notes after them.", "structure": {"cell": {"a": 7.865, "c": 17.961}, "sites": [["Rb", "6c", 0, 0, 0.3669], ["U", "9d", 0.5, 0, 0.5], ["Ru", "3a", 0, 0, 0], ["O", "18h", 0.1198, 0.8802, 0.9391], ["O", "18h", 0.1274, 0.8726, 0.1955]], "relaxed_in": "r²SCAN", "before_relaxation": {"source": "a calculated one from the Alexandria database", "space_group": "R-3m", "cell": {"a": 7.909, "c": 18.194}, "sites": [["Rb", "6c", 0, 0, 0.3706], ["U", "9d", 0.5, 0, 0.5], ["Ru", "3a", 0, 0, 0], ["O", "18h", 0.1194, 0.8806, 0.9385], ["O", "18h", 0.1276, 0.8724, 0.1947]]}}, "values": {"formation_energy_eV_per_atom": -2.734, "energy_above_hull_meV_per_atom": 58, "cohesive_energy_eV_per_atom": 5.97, "band_gap_eV": 0.49, "gap_is_direct": true, "least_direct_gap_eV": 0.49, "density_g_per_cm3": 6.1, "volume_Å3_per_atom": 17.82, "magnetic_order": "antiferromagnetic", "kind_of_order_is_decided_in_this_method": true, "net_moment_μB_per_formula_unit": 0.0, "formation_energy_with_spin_orbit_eV_per_atom": -2.778, "band_gap_with_spin_orbit_eV": 0.39, "dimensions_of_bonding": 3, "is_polar": false, "nearest_neighbours_Å": {"Ru–O": 1.97, "U–O": 2.0, "Rb–O": 3.37}, "neighbours": {"Rb": "9 O (6 at 3.37 and 3 at 3.53 Å) [9 more O at 4.01 to 4.04 Å]", "U": "6 O (2 at 2.00 and 4 at 2.12 Å) [UO₆ octahedron]", "Ru": "6 O at 1.97 Å [RuO₆ octahedron]", "O1": "1 Ru at 1.97 Å, 1 U at 2.00 Å and 1 Rb at 3.37 Å", "O2": "2 U at 2.12 Å (136° apart) and 2 Rb at 3.37 and 3.53 Å"}, "shortest_distances_of_other_pairs_Å": {"U–Ru": 3.76, "U–U": 3.93}, "lowest_mixture_of_other_formulas": [{"formula": "Rb2U2O7", "space_group": "Imma", "share_of_atoms": 0.611, "formation_energy_eV_per_atom": -3.064, "structure_is_by_analogy": true}, {"formula": "UO3", "space_group": "I4/mmm", "share_of_atoms": 0.222, "formation_energy_eV_per_atom": -3.24, "structure_is_from": "our own calculations"}, {"formula": "RuO2", "space_group": "P4_2/mnm", "share_of_atoms": 0.167, "formation_energy_eV_per_atom": -1.193, "structure_is_from": "the Materials Project"}], "energy_above_that_mixture_meV_per_atom": 58}, "notes_on_the_results": {"notes": ["Through its 6 O, U shares corners with 4 U (U–O–U 136°) and 2 Ru. Through its 6 O, Ru shares corners with 6 U. That count leaves out Rb.", "The Rb₂U₂O₇ in the mixture lies 12 meV per atom below a measured form, which is in space group P2_1/c (COD 1529012).", "In its magnetic order, a distortion strains the crystal by up to 0.4% and shifts atoms by up to 0.07 Å, which is averaged out in the structure that is given. Before that averaging, Ru has 6 O (2 at 1.90 and 4 at 2.00 Å).", "Spin–orbit coupling changes the gap by at most a third, and on average narrows the direct gaps by under a third of the least one, so the bands are taken not to be inverted by it. Its band edges weren't searched for again with spin–orbit coupling, so its gap with that may be too wide.", "Without a U, the gap in r²SCAN of a compound with moments on an open d shell can be several times too narrow."]}, "run_times": {"relaxation_and_ground_state": ["The learned potential PET-OMat, first guess at the structure, which DFT may not use (18 atoms): 16 s on 4 vCPUs (AMD EPYC).", "r²SCAN single point (18 atoms, 3×3×3 k-mesh, spin-polarised): 47 s on 4 vCPUs (Intel Xeon).", "r²SCAN single point (36 atoms, 49 k-points, spin-polarised, light settings): 20 s on 16 vCPUs (Intel Xeon).", "r²SCAN relaxation, 7 runs (spin-polarised): from 92 s (36 atoms, 32 k-points, 6 steps) to 11 min (36 atoms, 75 k-points, 11 steps) on 16 vCPUs (Intel Xeon), summing to 40 min.", "r²SCAN single point, 3 runs (18 atoms, light settings): from 14 s (108 k-points) to 35 s (98 k-points, spin-polarised) on 4 vCPUs (Intel Xeon), summing to 67 s.", "r²SCAN single point, 10 runs (spin-polarised): from 8 s (18 atoms, 128 k-points, light settings) to 95 s (36 atoms, 108 k-points) on 16 vCPUs (Intel Xeon), summing to 6.2 min.", "r²SCAN single point with band energies, 3 runs (36 atoms, spin-polarised): from 47 s (24 k-points, bands at 12 k-points) to 2.6 min (108 k-points, bands at 63 k-points) on 16 vCPUs, summing to 5.8 min.", "r²SCAN+SOC single point with band energies (36 atoms, 24 k-points, bands at 12 k-points): 78 s on 16 vCPUs (Intel Xeon).", "Together these used 15 vCPU-hours."]}}